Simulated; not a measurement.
{"formula": "Ba3SrIn4", "space_group": "P4/mmm", "property": "magnetic ground state among collinear orders", "method": {"name": "r²SCAN", "program": "dft", "known_error": "On metals with no moment on V to Ni or in an f shell in our tests, it told rightly whether a magnet has a net moment or is an antiferromagnet in 4 of 7, gave moments to 7 of 18 that have no magnetic order, and made weak magnets' moments several times too large. Its competing phases and elements may have used any of our builds. Put on one zero, their energies agreed within 0.13 meV per atom in nine of ten, but about one magnetic run in fifty ended in another state."}, "notes": ["The moments are spins alone, and a site's is that within a sphere whose radius is about 0.4 of its atom's shortest bond.", "A label such as In1 counts that element's sites, in the structure's order."], "caution": "Some of these results are doubtful; see the notes after them.", "values": {"magnetic_order": "antiferromagnetic", "kind_of_order_is_decided_in_this_method": true, "net_moment_μB_per_formula_unit": 0.0, "site_moments_μB": {"In1": [0.41, -0.41], "In2": [0.31, -0.31]}, "list_of_orders": [{"order": "the ground state's order (spins opposed in all of the In2–In2 pairs at 3.59 Å and all of the In1–In1 pairs at 4.12 Å)", "energy_meV_per_magnetic_atom": -17.2}, {"order": "spins opposed in all of the In1–In1 pairs at 4.12 Å (0.3 μB on only half of the In)", "energy_meV_per_magnetic_atom": -3.3}, {"order": "spins opposed in all of the In2–In2 pairs at 3.59 Å and none of the In1–In1 pairs at 4.12 Å (0.2 μB on only half of the In)", "energy_meV_per_magnetic_atom": -3.2}, {"order": "no moments", "energy_meV_per_magnetic_atom": 0}]}, "structure": {"cell": {"a": 4.228, "c": 16.958}, "sites": [["Ba", "1a", 0, 0, 0], ["Ba", "2g", 0, 0, 0.2566], ["Sr", "1b", 0, 0, 0.5], ["In", "2h", 0.5, 0.5, 0.1254], ["In", "2h", 0.5, 0.5, 0.391]], "relaxed_in": "r²SCAN", "starting_structure": "a calculated one from the Alexandria database"}, "ground_state": {"method": "r²SCAN", "program": "dft", "energy_above_hull_meV_per_atom": 41}, "notes_on_the_results": {"notes": ["By their coarse meshes of k-points, the list's energies can be several meV off.", "Spins are opposed in all of the In2–In2 pairs at 3.70 Å and in all of the In1–In1 pairs at 4.23 Å. Only some starts reach its moments, and DFT often gives such a metal moments that the real one lacks, so this one's may not be real.", "This is the lowest state found from 28 collinear starts. The list's distances and energies, per In, are from rougher runs with fewer k-points, on the structure relaxed from parallel spins. With the two compared states relaxed and with the full k-points, this state lies 15.4 meV per In below the state without moments."]}}